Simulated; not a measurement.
{"step": "NH3* → NH2* + H*", "covered_by": "(Cp)*, 3 in the cell, or 1.7 a nm²", "abbreviations": {"Cp": "cyclopentadienyl, C5H5"}, "face": "Mo(110)", "about": "Part of a network of reactions for the thermal atomic layer deposition of Mo on itself. The slab was cut from the crystal at rev-vdW-DF2's lattice (a = 3.149 Å), and is 6.7 Å thick, with its lowest 50% of atoms held. In rev-vdW-DF2's tests of this slab with Cl, CO and an adatom, a finer k-mesh than the energies' moved an energy of adsorption by up to 0.03 eV (1.5%), a wider cell (where the site was the same) by 0.02 eV (0.8%), and more held layers by 0.02 eV (0.9%), where the percentages are of those energies' mean size. ", "method": "Plane-wave PAW DFT in our DFT code. rev-vdW-DF2 made the structures and vibrations, from starts that learned potentials proposed, and r²SCAN+rVV10, optB88-vdW and RPBE are single points on those structures. optB88-vdW is close kin to rev-vdW-DF2, so their agreement shows little. RPBE has no dispersion, so it binds large fragments too weakly, to the slab and to each other. A star marks what is adsorbed. Energies are electronic, with no zero-point energy unless they say so. PET-MAD ran with D3 dispersion. The slab is Mo100, with its lowest 50 atoms held, in a cell of 1.75 nm² by 22.5 Å, with a dipole correction. Its k-mesh is 2×2 shifted for structures and 3×3 for energies, which are extrapolated from a Gaussian smearing of 0.2 eV. Each energy had a search for lower electronic states. rev-vdW-DF2's also tested for a magnet, and the other methods have spin only where it found one. In a bond or a structure the slab's atoms are marked (s) and the layer's (l), and z is from the slab's highest atom under the layer alone. Atoms count as bonded within 1.22 times the sum of their covalent radii plus 0.1 Å, and hollows of different stacking aren't told apart. Wavenumbers are with the slab held still, so by the reduced mass the stretch of a bond to one of its atoms is too low, by up to about half where that atom is much the lighter. The layer is held still too, so the stretch of a heavy atom's bond to one of its light atoms can be several times too low. The layer's copies are spectators, and whatever the equation names is added to them. Every structure has that same count, which stay whole on the slab but are arranged anew, and its energy is taken against the layer alone, as its own search arranged it, which needn't be the lowest way. What is added can squeeze the spectators into the rest of a small cell, which can cost more than on a wide face at this coverage. Only a metal atom that is added, bare or in a complex, may bond to spectators, and not if one of its ligands is their like. Any other bond to one counts as another species, and so as another step. Whether such a layer would form, or last at a process's temperature, isn't tested here. Each reactant and product is at its lowest found, in a cell of its own with the whole layer.", "the_layer_alone_in_rev-vdW-DF2": {"copies_by_their_bonds": {"C to 1 Mo; C to 2 Mo (×4)": 3}}, "search": "The learned potential PET-MAD began 18 scans and 40 guesses with the bonds half made, tried tops in 96 further arrangements of the spectators, and refined the lowest. DFT tried 3 of its lowest paths, and a lower one may exist. Moves between sites, of the spectators too, are taken to be faster than the step.", "known_errors": ["Against 15 barriers of small molecules on Ru, Rh, Ir and NiAl, derived from measurements (three are those of functionals that match molecular beams, one of them RPBE), the mean absolute error was 0.41 eV (46% of the mean size) in rev-vdW-DF2, 0.50 (55%) in r²SCAN+rVV10, 0.35 (39%) in optB88-vdW and 0.16 (18%) in RPBE. On average rev-vdW-DF2 put the 7 from the gas 0.56 eV (77%) too low, the 5 splittings on the surface 0.29 eV (31%) too low and the 3 recombinations 0.28 eV (22%) too high. In rev-vdW-DF2, 29 differences between them of over 0.2 eV (0.87 on average) were 58% off, and 86% had the right sign. So rev-vdW-DF2 missed our pass mark (0.2 eV and 25%, with differences under 50% off and 85% right in sign). RPBE met it. Trends between faces are barely tested. No measured case had a halogen, a precursor or a large ligand, or was on Mo or a silicide.", "That check is of clean faces. Among spectators only two values were checked, water's binding among O on Ru and CO's barrier to burning among O on Rh (with 0.44 of a layer, against the measured 0.5), and the mean absolute error was 0.18 eV (20% of the mean size) in rev-vdW-DF2, 0.33 (37%) in r²SCAN+rVV10, 0.18 (21%) in optB88-vdW and 0.27 (30%) in RPBE. These are too few for a pass.", "A lower arrangement may exist. A fragment that is no step's reactant has seldom had such a start.", "Of 161 random states and tops on covered faces, a search twice as long from another seed found one lower by over 0.1 eV for 29 (18%), by 1.12 eV at most, and only a higher one for 25. It found one for 1 of the 2 that had none.", "In 14 random cases with no spin in the narrower cells, VASP's r²SCAN+rVV10 gave the saddles' heights over their two ends within 0.008 eV of this program's on average (1.0% of their mean size), and 0.04 eV at worst."], "outcome": "The top is a saddle that was converged on DFT's forces, with a negative curvature along its mode. DFT relaxations from its two sides gave the structures before and after it. Those could stop at 0.05 eV/Å, so either may be a shelf and no true minimum.", "top_above_the_reactants_eV": {"covered": {"rev-vdW-DF2": 0.76, "r²SCAN+rVV10": 0.77, "optB88-vdW": 0.8, "RPBE": 0.94, "range": "0.18 eV, 22% of their mean size (0.04 eV without RPBE)"}, "clean": {"rev-vdW-DF2": 0.76, "r²SCAN+rVV10": 0.78, "optB88-vdW": 0.82, "RPBE": 0.92}}, "top_above_the_free_molecule_eV": {"covered": {"rev-vdW-DF2": -0.16, "r²SCAN+rVV10": -0.23, "optB88-vdW": -0.12, "RPBE": 0.58, "range": "0.81 eV, 297% of their mean size (0.11 eV without RPBE)", "signs": "differ, but only by RPBE's"}, "clean": {"rev-vdW-DF2": -0.35, "r²SCAN+rVV10": -0.44, "optB88-vdW": -0.3, "RPBE": 0.26}}, "top_above_the_products_eV": {"covered": {"rev-vdW-DF2": 1.68, "r²SCAN+rVV10": 1.79, "optB88-vdW": 1.71, "RPBE": 1.62, "range": "0.17 eV, 10% of their mean size (0.11 eV without RPBE)"}, "clean": {"rev-vdW-DF2": 1.59, "r²SCAN+rVV10": 1.68, "optB88-vdW": 1.64, "RPBE": 1.57}}, "reaction_energy_eV": {"covered": {"rev-vdW-DF2": -0.92, "r²SCAN+rVV10": -1.02, "optB88-vdW": -0.9, "RPBE": -0.68, "range": "0.34 eV, 39% of their mean size (0.12 eV without RPBE)", "signs": "agree"}, "clean": {"rev-vdW-DF2": -0.83, "r²SCAN+rVV10": -0.9, "optB88-vdW": -0.82, "RPBE": -0.65}}, "rise_of_the_top_from_the_clean_face_eV": {"rev-vdW-DF2": 0.19, "r²SCAN+rVV10": 0.21, "optB88-vdW": 0.18, "RPBE": 0.32, "range": "0.14 eV, 62% of their mean size (0.03 eV without RPBE)", "signs": "agree"}, "rates": {"about": "By transition-state theory, at kT/h over the highest in free energy of the top and the two sides, with no tunnelling, diffusion or count of equivalent paths. Where two fragments meet, a constant is per site, and is to be multiplied by both coverages. The adsorbate's atoms vibrate harmonically on a rigid slab, with imaginary modes and those under 50 cm⁻¹ raised to that, which understates the entropy of what is loosely bound. They leave out the layer's own vibrations and the entropy of its arrangements.", "°C": [200, 300, 400], "forward": {"rev-vdW-DF2_zero_point_change_to_the_top_eV": -0.18, "rev-vdW-DF2_prefactor_over_the_top_at_300_°C_per_s": "9.5e+11", "log10_rate_constant_per_s": {"rev-vdW-DF2": [5.8, 6.9, 7.7], "r²SCAN+rVV10": [5.7, 6.8, 7.6], "optB88-vdW": [5.3, 6.5, 7.3], "RPBE": [3.9, 5.3, 6.3], "range": [1.9, 1.6, 1.4], "range_without_RPBE": [0.5, 0.4, 0.4]}}, "backward": {"rev-vdW-DF2_zero_point_change_to_the_top_eV": -0.04, "rev-vdW-DF2_prefactor_over_the_top_at_300_°C_per_s": "1.6e+13", "log10_rate_constant_per_s": {"rev-vdW-DF2": [-4.4, -1.3, 0.9], "r²SCAN+rVV10": [-5.5, -2.2, 0.1], "optB88-vdW": [-4.7, -1.5, 0.7], "RPBE": [-3.7, -0.7, 1.4], "range": [1.8, 1.5, 1.3], "range_without_RPBE": [1.1, 0.9, 0.8]}}, "from_the_gas": {"about": "Of an ideal gas that is trapped at every collision, and then either leaves or takes this step, on 15 sites a nm². It assumes a free way to where the path begins, which may be a ready hole in the layer, so the real chance may be orders of magnitude lower.", "collisions_per_site_and_s_at_10_Pa": [20000.0, 18000.0, 16000.0], "log10_chance_per_collision_if_the_way_in_is_free": {"rev-vdW-DF2": [-0.6, -0.9, -1.1], "r²SCAN+rVV10": [-0.2, -0.5, -0.7], "optB88-vdW": [-1.0, -1.3, -1.4], "RPBE": [-8.3, -7.4, -6.6], "range": [8.1, 6.9, 5.9], "range_without_RPBE": [0.8, 0.8, 0.7]}}}, "in_rev-vdW-DF2": {"apart": {"NH3*": "N to 1 Mo", "H*": "H to 3 Mo", "NH2*": "N to 2 Mo"}, "along_the_path": {"before": {"eV_against_the_top_on_the_structures_mesh": -0.61, "parting_N1–H3_Å": 1.03, "bonded": "N to 1 Mo"}, "top": {"eV_against_the_top_on_the_structures_mesh": 0.0, "parting_N1–H3_Å": 1.32, "bonded": "N to 2 Mo; H to 1 Mo"}, "after": {"eV_against_the_top_on_the_structures_mesh": -1.54, "parting_N1–H3_Å": 2.41, "bonded": "N to 2 Mo; H to 3 Mo"}}, "at_the_top": {"bonds_to_the_slab_Å": {"N1–Mo(s)": [2.26, 2.41], "H3–Mo(s)": [1.92]}, "own_bonds_Å": {"N1–H2": 1.03, "N1–H3": 1.32, "N1–H4": 1.03}, "bader_charge_e": -0.34, "bader_charges_e": {"N1": -1.11, "H2": 0.35, "H3": 0.06, "H4": 0.36}, "work_function_eV": {"the_layer_alone": 3.71, "with_it": 3.56}, "wavenumbers_cm-1": "1279i 148 214 356 415 527 800 993 1424 1562 3269 3357", "to_the_nearest_spectators_Å": ["H2–H(l) 2.35", "H3–H(l) 2.83", "N1–H(l) 3.57"], "structure_Å": "N1 0.00 0.00 1.81; H2 -0.39 -0.74 2.40; H3 1.07 -0.73 1.55; H4 0.18 0.82 2.41; Mo(s) -1.24 0.31 -0.05; Mo(s) 1.48 0.20 -0.08; H(l) -2.58 -1.54 2.73; H(l) 1.83 -3.30 2.46; H(l) -2.82 2.09 2.46"}}, "notes": ["Some of the clean face's values are from a cell of another width."], "doubts": ["The barrier to getting through the layer from the gas has no estimate here, and may be what limits this step."], "run_times": ["a search for a fragment's layers with the learned potential PET-MAD (190 atoms): 2,971 s on 16 vCPUs (AMD EPYC).", "anneals by molecular dynamics, and relaxations with a learned potential, and not DFT (130 atoms): 124 s on one shared H100.", "relaxations with a learned potential, and not DFT (130 atoms): 2 s on one shared H100.", "rev-vdW-DF2 relaxation of a slab in our DFT code, 4 runs (130 atoms): 155 to 189 s each on 16 vCPUs (AMD EPYC).", "rev-vdW-DF2 single point on a slab in our DFT code, with a search for lower electronic states, 4 runs (130 to 134 atoms): 72 to 773 s each on 16 vCPUs (AMD EPYC, Intel Xeon).", "a search for a fragment's poses with the learned potential PET-MAD (104 atoms): 131 s on 16 vCPUs (Intel Xeon).", "a search for a step's saddles with the learned potential PET-MAD, 2 runs (104 to 134 atoms): 1,500 to 1,687 s each on 16 vCPUs (AMD EPYC).", "a search for a fragment's poses among spectators with the learned potential PET-MAD (134 atoms): 586 s on 16 vCPUs (Intel Xeon).", "rev-vdW-DF2 search for a saddle and its ends in our DFT code, with the learned potential PET-MAD choosing the steps (134 atoms): 4,639 s on 16 vCPUs (Intel Xeon).", "r²SCAN+rVV10 single point on a slab in our DFT code, with a search for lower electronic states, 2 runs (130 to 134 atoms): 358 to 410 s each on 16 vCPUs (Intel Xeon).", "optB88-vdW single point on a slab in our DFT code, with a search for lower electronic states, 2 runs (130 to 134 atoms): 148 to 149 s each on 16 vCPUs (AMD EPYC).", "RPBE single point on a slab in our DFT code, with a search for lower electronic states, 2 runs (130 to 134 atoms): 107 to 139 s each on 16 vCPUs (AMD EPYC).", "rev-vdW-DF2 force constants of an adsorbate by finite differences in our DFT code (134 atoms): 723 s on 16 vCPUs (AMD EPYC)."]}